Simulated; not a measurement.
{"subject": "A step of wet etching: the Zn–O bond of Zn(OH)(H₂O)₂–OIn(OH)₂(H₂O), attacked in water by HF, with 3 further water molecules", "context": "The cluster is a free molecule that stands for one site of an oxide of In, Ga, Zn or Sn, such as IGZO or ITO, with no lattice to hold it. A metal starts with at most four neighbours here, fewer than it has in many solids, and so may react far more easily than its film. Its levels include its uptake of water, which is taken to be fast, so they aren't like for like with a nonmetal's. It can take up only the case's own few waters, which it shares with any second metal, so it may still have too few. The etchant is met in dilute HF. Clusters and etchants are crossed systematically, so this needn't be a workable etch, and one step's rate isn't a film's etch rate.", "cluster_smiles": "[OH][In]([OH])(<-[OH2])[O:2][Zn:1]([OH])(<-[OH2])<-[OH2]", "etchant_smiles": "[FH:3]", "numbered_atoms": "1 is the centre, 2 leaves it, and 3 or an atom like it attacks. Protons on N, O, S and halogens are free to move, so the names are of the starting forms.", "total_charge": 0, "method": {"search": "A learned potential (OrbMol-v2), with a correction for the solvent that we fitted to DFT, searched at random for the complexes, intermediates and saddles, with protons passing directly or by way of the other molecules. It kept only paths on which the named etchant breaks the named bond, though a water may bind the centre too, and which leave the cluster's other bonds whole. So an attack by another of the molecules, on another bond or on a capping group may be faster. It also left out structures with a further bridge to a metal, which can be much lower. Most of that search ran on a quicker network that we taught to copy the potential, which then refined the lowest. A second search tried more of the waters on each metal, and other ways of sharing them and their protons, at the minima and saddles of the likelier paths, and a third did so again at those that then seemed to decide the barrier. DFT converged those that seemed clearly lower, and ωB97M-V chose among them. B3LYP-D4 binds each of a metal's ligands about 10 kJ/mol more weakly than ωB97M-V. That, and its liking for H₃O⁺, were then allowed for in choosing those forms, the paths and the side wells. All structures are closed shells, so no path by way of radicals, or of the solid's own electrons and holes, was searched.", "structures_and_vibrations": "B3LYP-D4 in PySCF, in a C-PCM continuum of water with SMD's radii (but at least 2 Å for metals), then converged the lowest candidates, followed each saddle downhill to both its ends by relaxations in short steps, and gave the vibrations, by differences of its forces. Its basis is def2-SVP on H to F, and def2-TZVP on heavier atoms without the main groups' f functions, with diffuse functions on N, chalcogens and halogens. Every structure, vibration and energy here is from DFT or beyond. ", "energies": "Final energies are single points by PySCF, in the def2-TZVPD basis with density fitting, in SMD's continuum of water at 25 °C, with SMD18's radii for Br and I and at least 2 Å for each metal. Elements past Kr have def2's scalar-relativistic core potentials, and there is no other relativity, no spin–orbit coupling and no counterpoise correction. The second continuum is C-PCM, with 1.2 times the van der Waals radii (1.32 Å for H, and at least 2.4 Å for metals) and no surface tensions. The values in a vacuum are on the same structures. There most ions with two or more negative charges don't bind their last electrons, which only the basis holds in. CCSD(T) is a composite estimate of its basis limit in a vacuum, with ωB97M-V's solvation energy added: Hartree–Fock in quadruple zeta, MP2's correlation extrapolated from triple and quadruple zeta (both by PySCF), and Psi4's DLPNO-CCSD(T) less its local MP2 in triple zeta, with its normal cut-offs, but for a tight one on pairs and looser ones on triples. The bases are jun-cc-pV(n+d)Z for H, B to F and Al to Cl, cc-pwCVnZ for the d block, and aug-cc-pwCVnZ less its highest diffuse shell for the heavier p block, with core potentials from Cu on. The d block's outer cores and the heavier p block's d shells are correlated, and other cores are frozen. On 14 small reactions of ours, the local approximation was 0.014 eV (0.6% of their mean size) from canonical CCSD(T) on average, and at most 0.04 eV (3%), and bound every complex a little too weakly.", "charges_and_bond_orders": "Charges, Wiberg's bond orders (both in intrinsic atomic orbitals) and frontier levels are ωB97M-V's in SMD. Atoms are numbered by their lines in that point's own structure, and angles are in degrees.", "free_energies": "A free energy adds to each method's energy the zero-point and thermal terms of a rigid rotor and harmonic oscillator, with Grimme's free-rotor entropy for soft modes, at 1 mol/L. Each state is the lowest arrangement that was found for it, with no symmetry number or entropy of conformers, so values are for one bond. Changes of conformer and of hydrogen bonds, the moves of protons away from an intermediate's centre or within the reactants' and products' complexes, and a metal's uptake of water are all taken to be fast.", "barriers_and_rates": "The barrier is the largest rise in free energy along the path, from the separate reactants, their complex, or any intermediate that is reached before that rise's top. B3LYP-D4, with estimated thermal terms, judges which minima off the path are so reached. But where such a minimum seemed deep enough to raise the barrier, and its way in lay within about 30 kJ/mol of that top, ωB97M-V at 25 °C settles it for all methods. Every method's barrier is along the path that is lowest by ωB97M-V, which needn't be its own lowest. Rates are Eyring's, with no tunnelling or recrossing. The continuum is that of pure water at 25 °C at every temperature, which is a rough stand-in for a hot or concentrated bath, and its own entropy is counted in the energy. Bringing molecules together costs a gas's entropy here, so a barrier from the separate reactants probably grows too fast with temperature, by roughly 15 kJ/mol in 100 K, and these rates give no reliable activation energy."}, "known_errors": "These calculations missed their check against measurements, in every method. On 31 measured rates of molecules in water, ωB97M-V's barriers are 13 kJ/mol (17%) off on average, which is over a hundredfold in rate. It orders 49 of 53 clearly different pairs of molecules' rates rightly, but its differences are about as far off as the measured ones are large. Against 19 etch rates of Si, Ge and their compounds, each taken as one site's barrier, it's 27 kJ/mol (30%) off, and orders only 16 of 21 clear pairs rightly, so it doesn't predict selectivities. Its 22 activation energies are 30 kJ/mol (51%) too low on average. No molecule tested an oxidation, fluoride's attack on Si, or any bond of Si or Ge but Si–O, and nothing tested HfO₂, ZrO₂, a low-k film or any III–V compound but AlN. For metals, ωB97M-V's barriers are 15 kJ/mol (29%) too low on average for eight exchanges on dissolved Al and Ga. Against nine etch rates of metals' oxides they are 44 (54%) too low, and order only 8 of 14 clear pairs rightly. In our own tests, three new searches in place of the one, with an earlier and less thorough way of following them up, moved 102 barriers by 4 kJ/mol (6%) on average, 13 of them by over 10, and by at most 26. Converging and vibrating the structures again in a triple-zeta basis on every atom moved 21 smaller cases' barriers by 1.2 kJ/mol (1.4%) on average, and by at most 4. The forces leave out the grid's response. Adding it, on a finer grid, moved 34 structures' free energies by 0.3 kJ/mol on average (0.4% of a typical barrier), and by at most 3.", "separate_reactants": {"about": "The zero of every level is the cluster alone at 1 mol/L, and the etchant together with its waters at 1 mol/L, each in the continuum. The cluster's form has OH(In) and OH(In)(Zn) in place of the named form's O(In)(Zn) and OH₂(In), since none was found that is clearly lower by ωB97M-V. Its metal has taken up no more water there, so the other levels include any that it then binds.", "cluster": {"centre": "Zn2", "centre's_charge": 1.56, "centre's_neighbours": [{"atoms": "Zn2–O5", "group": "OH(In), which leaves", "length_ang": 1.995, "bond_order": 0.16, "charge": -1.03, "hydrogen_bonds_accepted": 0}, {"atoms": "Zn2–O1", "group": "OH", "length_ang": 1.892, "bond_order": 0.28, "charge": -1.2, "hydrogen_bonds_accepted": 0, "angle_from_the_leaving_atom": 127}, {"atoms": "Zn2–O3", "group": "OH₂", "length_ang": 2.065, "bond_order": 0.12, "charge": -0.85, "hydrogen_bonds_accepted": 0, "angle_from_the_leaving_atom": 99}, {"atoms": "Zn2–O4", "group": "OH₂", "length_ang": 2.064, "bond_order": 0.12, "charge": -0.85, "hydrogen_bonds_accepted": 0, "angle_from_the_leaving_atom": 97}], "highest_filled_eV": -10.295, "lowest_empty_eV": 0.027}, "etchant_with_its_waters": {"molecules": "HF + 3 H₂O", "highest_filled_eV": -11.694}}, "mechanism": "binding first: the metal takes a new group, beside its waters or in place of one, and the bond breaks afterwards", "lowest_path_found": [{"point": "the reactants' complex", "molecules": "InZnH₁₆O₁₀⁺ + F⁻", "free_energy_at_25_C_kJ_per_mol": {"ωB97M-V": -41.1, "PBE0-D3(BJ)": -23.3, "r²SCAN-D4": -45.9, "LC-ωPBE-D3(BJ)": -28.4, "ωB97M-V in C-PCM": -52.7}, "energy_without_thermal_terms_by_ωB97M-V_kJ_per_mol": -111.7, "centre": "Zn6", "centre's_charge": 1.57, "centre's_neighbours": [{"atoms": "Zn6–O5", "group": "OH(In), which leaves", "length_ang": 2.05, "bond_order": 0.14, "charge": -1.02, "hydrogen_bonds_accepted": 0}, {"atoms": "Zn6–O7", "group": "OH₂", "length_ang": 2.168, "bond_order": 0.11, "charge": -0.84, "hydrogen_bonds_accepted": 0, "angle_from_the_leaving_atom": 88}, {"atoms": "Zn6–O8", "group": "OH₂", "length_ang": 2.123, "bond_order": 0.11, "charge": -0.85, "hydrogen_bonds_accepted": 0, "angle_from_the_leaving_atom": 90}, {"atoms": "Zn6–O9", "group": "OH₂", "length_ang": 2.144, "bond_order": 0.12, "charge": -0.86, "hydrogen_bonds_accepted": 0, "angle_from_the_leaving_atom": 98}, {"atoms": "Zn6–O12", "group": "OH₂", "length_ang": 2.185, "bond_order": 0.1, "charge": -0.8, "hydrogen_bonds_accepted": 0, "angle_from_the_leaving_atom": 93}, {"atoms": "Zn6–O13", "group": "OH₂", "length_ang": 2.17, "bond_order": 0.1, "charge": -0.8, "hydrogen_bonds_accepted": 0, "angle_from_the_leaving_atom": 176}]}, {"point": "saddle 1", "what": "Between the two ends of its descents, Zn6–F10 forms.", "unstable_mode_per_cm": "102i", "that_mode_mostly_changes": ["Zn6–F10"], "free_energy_at_25_C_kJ_per_mol": {"ωB97M-V": -21.2, "PBE0-D3(BJ)": -8.2, "r²SCAN-D4": -31.0, "LC-ωPBE-D3(BJ)": -14.3, "ωB97M-V in C-PCM": -31.6}, "energy_without_thermal_terms_by_ωB97M-V_kJ_per_mol": -86.7, "centre": "Zn6", "centre's_charge": 1.56, "centre's_neighbours": [{"atoms": "Zn6–O5", "group": "OH(In), which leaves", "length_ang": 1.981, "bond_order": 0.16, "charge": -1.02, "hydrogen_bonds_accepted": 0}, {"atoms": "Zn6–O7", "group": "OH", "length_ang": 1.941, "bond_order": 0.22, "charge": -1.07, "hydrogen_bonds_accepted": 1, "angle_from_the_leaving_atom": 115}, {"atoms": "Zn6–O8", "group": "OH₂", "length_ang": 2.055, "bond_order": 0.14, "charge": -0.84, "hydrogen_bonds_accepted": 0, "angle_from_the_leaving_atom": 116}, {"atoms": "Zn6–F10", "group": "F", "length_ang": 2.55, "bond_order": 0.03, "charge": -0.76, "hydrogen_bonds_accepted": 2, "angle_from_the_leaving_atom": 82}, {"atoms": "Zn6–O13", "group": "OH₂", "length_ang": 2.073, "bond_order": 0.12, "charge": -0.86, "hydrogen_bonds_accepted": 0, "angle_from_the_leaving_atom": 93}]}, {"point": "intermediate 1", "what": "an intermediate with the bond whole, and a new group other than water on the metal", "molecules": "InZnH₁₂O₈F + 2 H₂O", "free_energy_at_25_C_kJ_per_mol": {"ωB97M-V": -44.8, "PBE0-D3(BJ)": -35.5, "r²SCAN-D4": -53.3, "LC-ωPBE-D3(BJ)": -39.2, "ωB97M-V in C-PCM": -61.4}, "energy_without_thermal_terms_by_ωB97M-V_kJ_per_mol": -114.5, "centre": "Zn6", "centre's_charge": 1.57, "centre's_neighbours": [{"atoms": "Zn6–O5", "group": "OH(In), which leaves", "length_ang": 1.995, "bond_order": 0.15, "charge": -1.03, "hydrogen_bonds_accepted": 0}, {"atoms": "Zn6–O8", "group": "OH₂", "length_ang": 2.07, "bond_order": 0.12, "charge": -0.86, "hydrogen_bonds_accepted": 0, "angle_from_the_leaving_atom": 97}, {"atoms": "Zn6–O9", "group": "OH", "length_ang": 1.956, "bond_order": 0.2, "charge": -1.02, "hydrogen_bonds_accepted": 2, "angle_from_the_leaving_atom": 101}, {"atoms": "Zn6–F10", "group": "F", "length_ang": 1.897, "bond_order": 0.19, "charge": -0.87, "hydrogen_bonds_accepted": 0, "angle_from_the_leaving_atom": 118}], "imaginary_modes_counted_as_real_per_cm": ["13i"]}, {"point": "saddle 2", "what": "Between the two ends of its descents, Zn6–O8 forms and Zn6–O5 breaks.", "unstable_mode_per_cm": "98i", "that_mode_mostly_changes": ["O5–Zn6"], "free_energy_at_25_C_kJ_per_mol": {"ωB97M-V": -8.5, "PBE0-D3(BJ)": 5.4, "r²SCAN-D4": -16.5, "LC-ωPBE-D3(BJ)": 0.9, "ωB97M-V in C-PCM": -23.1}, "energy_without_thermal_terms_by_ωB97M-V_kJ_per_mol": -75.8, "centre": "Zn6", "centre's_charge": 1.57, "centre's_neighbours": [{"atoms": "Zn6–O5", "group": "OH(In), which leaves", "length_ang": 2.556, "bond_order": 0.04, "charge": -0.96, "hydrogen_bonds_accepted": 1}, {"atoms": "Zn6–O7", "group": "OH₂", "length_ang": 2.043, "bond_order": 0.14, "charge": -0.87, "hydrogen_bonds_accepted": 0, "angle_from_the_leaving_atom": 87}, {"atoms": "Zn6–O8", "group": "OH₂", "length_ang": 2.105, "bond_order": 0.12, "charge": -0.83, "hydrogen_bonds_accepted": 0, "angle_from_the_leaving_atom": 66}, {"atoms": "Zn6–O9", "group": "OH", "length_ang": 1.954, "bond_order": 0.21, "charge": -1.0, "hydrogen_bonds_accepted": 2, "angle_from_the_leaving_atom": 82}, {"atoms": "Zn6–F10", "group": "F", "length_ang": 1.937, "bond_order": 0.16, "charge": -0.89, "hydrogen_bonds_accepted": 0, "angle_from_the_leaving_atom": 163}]}, {"point": "the products' complex", "molecules": "InH₈O₆⁻ + ZnH₆O₃F⁺ + H₂O", "free_energy_at_25_C_kJ_per_mol": {"ωB97M-V": -28.4, "PBE0-D3(BJ)": -24.4, "r²SCAN-D4": -42.5, "LC-ωPBE-D3(BJ)": -26.6, "ωB97M-V in C-PCM": -47.6}, "energy_without_thermal_terms_by_ωB97M-V_kJ_per_mol": -80.1, "centre": "Zn6", "centre's_charge": 1.58, "centre's_neighbours": [{"atoms": "Zn6–O5", "group": "OH(In), which leaves", "length_ang": 3.66, "bond_order": 0, "charge": -0.91, "hydrogen_bonds_accepted": 1}, {"atoms": "Zn6–O8", "group": "OH₂", "length_ang": 2.011, "bond_order": 0.15, "charge": -0.89, "hydrogen_bonds_accepted": 0}, {"atoms": "Zn6–O9", "group": "OH₂", "length_ang": 2.001, "bond_order": 0.15, "charge": -0.89, "hydrogen_bonds_accepted": 0}, {"atoms": "Zn6–F10", "group": "F", "length_ang": 1.889, "bond_order": 0.19, "charge": -0.88, "hydrogen_bonds_accepted": 0}, {"atoms": "Zn6–O11", "group": "OH₂", "length_ang": 2.006, "bond_order": 0.16, "charge": -0.89, "hydrogen_bonds_accepted": 0}], "imaginary_modes_counted_as_real_per_cm": ["24i"]}], "barrier": {"at_25_C_kJ_per_mol": {"ωB97M-V": 36.3, "PBE0-D3(BJ)": 40.9, "r²SCAN-D4": 36.8, "LC-ωPBE-D3(BJ)": 40.1, "ωB97M-V in C-PCM": 38.3}, "range_over_the_methods_kJ_per_mol": 4.6, "that_range_as_percent_of_ωB97M-V's_barrier": 13, "by_ωB97M-V_it_runs": "from intermediate 1 to saddle 2", "its_parts_by_ωB97M-V_kJ_per_mol": {"energy_in_a_vacuum": 64.1, "the_continuum": -25.4, "zero_point_energy": -3.3, "thermal_enthalpy": -0.2, "minus_T_times_entropy": 1.1}, "the_same_rise_by_the_structures'_B3LYP-D4_kJ_per_mol": 43.6}, "rates": [{"celsius": 25, "barrier_by_ωB97M-V_kJ_per_mol": 36.3, "log10_of_the_rate_per_second_with_1_mol_per_L_of_etchant": {"ωB97M-V": 6.4, "PBE0-D3(BJ)": 5.6, "r²SCAN-D4": 6.3, "LC-ωPBE-D3(BJ)": 5.8, "ωB97M-V in C-PCM": 6.1}}, {"celsius": 80, "barrier_by_ωB97M-V_kJ_per_mol": 36.4, "log10_of_the_rate_per_second_with_1_mol_per_L_of_etchant": {"ωB97M-V": 7.5, "PBE0-D3(BJ)": 6.8, "r²SCAN-D4": 7.4, "LC-ωPBE-D3(BJ)": 6.9, "ωB97M-V in C-PCM": 7.2}}], "net_reaction": {"about": "That bond's reaction with the neutral reagent, between separate molecules in the continuum with no explicit water, each at 1 mol/L but for water, which is pure. The form of [OH][Zn](<-[OH2])(<-[OH2])[O][In]([OH])([OH])<-[OH2] that is used has OH(In) and OH(In)(Zn) in place of the named form's O(In)(Zn) and OH₂(In), since none was found that is clearly lower by ωB97M-V. Against eight measured equilibria, ωB97M-V's net reactions are 28 kJ/mol (109%) too favourable for the four in which HF replaces a borate's OH, and 6 (47%) off on average for the rest. Against the NBS tables (Wagman et al., J. Phys. Chem. Ref. Data 11, Suppl. 2, 1982), ωB97M-V in SMD hydrates a lone HF 14 kJ/mol (43%) too weakly, and a water 4 kJ/mol (16%) too strongly, which by itself makes the side with HF too high.", "smiles": "F + [OH][Zn](<-[OH2])(<-[OH2])[O][In]([OH])([OH])<-[OH2] >> [OH][In]([OH])([OH])<-[OH2] + [OH][Zn](<-[OH2])(<-[OH2])[F]", "free_energy_at_25_C_kJ_per_mol": {"ωB97M-V": 4.4, "PBE0-D3(BJ)": 12.3, "r²SCAN-D4": 11.6, "LC-ωPBE-D3(BJ)": 6.2, "CCSD(T)": 4.6, "ωB97M-V in C-PCM": 24.1}, "energy_without_thermal_terms_by_ωB97M-V_kJ_per_mol": 38.9}, "starts_in_the_search": 11112, "series": ["Zn(OH)(H₂O)₂ bound to a metal through O, in which what changes is the group that leaves", "Zn(OH)(H₂O)₂–OIn(OH)₂(H₂O) with each etchant"], "structures_ang": {"the separate cluster": ["O -0.963 1.696 3.061", "Zn -0.475 0.694 1.532", "O 1.407 -0.132 1.733", "O -1.546 -1.022 1.121", "O -0.326 1.356 -0.344", "In 0.447 -0.054 -1.745", "O 0.834 0.687 -3.608", "O 2.078 -0.802 -0.687", "O -1.106 -1.399 -1.400", "H -1.782 2.187 2.902", "H 1.758 -0.433 0.825", "H 1.451 -0.904 2.319", "H 0.118 2.216 -0.406", "H -2.498 -0.946 1.291", "H -0.008 0.839 -4.066", "H 2.913 -0.426 -1.006", "H -1.442 -1.255 0.132", "H -0.860 -2.301 -1.656"], "the reactants' complex": ["O 0.239 3.918 -1.621", "In 0.593 2.023 -0.873", "O 2.109 0.738 -1.571", "O 1.660 2.339 0.968", "O -0.904 0.966 0.218", "Zn -0.355 -0.892 0.887", "O -2.069 -1.706 -0.161", "O 1.276 -0.036 1.941", "O 0.851 -1.452 -0.795", "F -1.144 -1.243 -2.497", "O -0.643 1.247 -2.694", "O -1.621 -0.754 2.662", "O 0.153 -2.825 1.733", "H 0.697 4.564 -1.062", "H 2.924 0.918 -1.079", "H 1.211 3.000 1.515", "H -1.831 -1.580 -1.131", "H -2.183 -2.660 -0.036", "H -2.229 0.000 2.596", "H 2.102 -0.529 1.825", "H 0.190 -1.489 -1.534", "H -1.722 0.895 -0.295", "H -0.602 -3.312 2.102", "H -0.205 1.396 -3.546", "H -0.841 0.256 -2.646", "H -1.110 -0.593 3.472", "H 1.468 0.915 1.613", "H 1.444 -0.684 -1.061", "H 0.542 -3.420 1.071"], "saddle 1": ["O 1.722 2.895 -1.493", "In 0.654 1.512 -0.357", "O 1.734 -0.270 -1.258", "O 1.720 1.505 1.489", "O -0.787 0.268 0.647", "Zn -0.141 -1.512 1.229", "O 1.081 -2.379 -0.005", "O -1.474 -2.662 2.287", "O -0.775 3.246 0.302", "F -2.214 -2.298 -0.032", "O -0.676 1.219 -2.207", "O -1.648 -1.244 -2.298", "O 1.130 -0.693 2.648", "H 2.327 3.377 -0.909", "H 2.697 -0.166 -1.204", "H 1.454 0.194 2.228", "H 1.507 -1.172 -0.788", "H 0.615 -2.993 -0.591", "H -1.855 -1.670 -1.411", "H -1.952 -2.185 2.984", "H -1.652 2.931 0.578", "H -1.571 0.130 0.096", "H 1.922 -1.225 2.817", "H -1.069 0.292 -2.231", "H -1.431 1.829 -2.226", "H -0.979 -1.814 -2.705", "H -2.064 -2.666 1.467", "H -0.941 3.901 -0.396", "H 2.666 1.651 1.339"], "intermediate 1": ["O 0.355 -0.983 -1.894", "In 0.866 0.579 -0.496", "O 2.877 -0.414 0.089", "O 1.828 1.972 -1.708", "O 0.036 -0.742 0.988", "Zn -1.917 -1.138 0.890", "O -1.107 1.675 -0.818", "O -1.941 -1.796 -1.072", "O -2.674 0.665 0.944", "F -2.585 -2.529 1.992", "O -1.193 2.128 2.583", "O 1.113 1.999 1.282", "O 2.358 -2.643 -1.311", "H 0.379 -0.657 -2.807", "H 3.643 0.057 -0.279", "H 2.570 1.541 -2.159", "H -1.827 1.327 -0.177", "H -1.449 1.531 -1.714", "H 1.342 2.899 0.998", "H -2.006 -2.759 -1.160", "H 2.863 -1.306 -0.359", "H 0.294 -0.462 1.878", "H 1.550 -2.128 -1.603", "H -1.826 1.574 2.035", "H -1.144 1.689 3.445", "H 0.255 2.078 1.803", "H -1.042 -1.523 -1.486", "H -3.637 0.736 0.888", "H 2.018 -3.372 -0.771"], "saddle 2": ["O -1.498 1.200 -0.638", "In -1.114 -0.426 0.923", "O -0.293 0.949 2.331", "O -3.123 -0.491 1.488", "O 0.845 -0.786 0.224", "Zn 1.963 1.305 -0.729", "O 1.403 2.263 0.987", "O 3.302 -0.129 0.031", "O 0.598 1.065 -2.108", "F 3.256 2.551 -1.457", "O -0.791 -2.324 2.283", "O -1.769 -1.938 -0.716", "O -0.332 -1.293 -2.864", "H -2.294 1.014 -1.159", "H -0.984 1.507 2.718", "H -3.252 0.094 2.249", "H 0.684 1.772 1.558", "H 1.066 3.158 0.828", "H -1.267 -1.742 -1.562", "H 2.518 -0.639 0.385", "H 0.088 -0.411 -2.623", "H 0.803 -1.348 -0.564", "H 0.696 1.716 -2.818", "H 0.104 -2.380 2.657", "H -1.392 -2.339 3.046", "H -2.710 -1.844 -0.933", "H 3.806 0.187 0.798", "H -0.714 1.207 -1.298", "H 0.405 -1.898 -3.034"], "the products' complex": ["O -0.956 0.118 -1.602", "In 0.711 0.271 -0.284", "O 0.739 -1.867 -0.127", "O 0.656 2.560 -0.859", "O -0.343 0.709 1.536", "Zn -2.799 -1.925 0.880", "O 1.955 0.238 -2.316", "O -1.070 -2.885 1.242", "O -2.770 -1.497 -1.074", "F -4.288 -2.936 1.457", "O -2.689 -0.095 1.693", "O 2.679 0.595 0.462", "O 3.141 3.118 -0.025", "H -1.338 0.989 -1.784", "H -0.267 -2.456 0.688", "H 1.539 2.944 -0.601", "H 1.508 -0.274 -3.009", "H 2.826 -0.179 -2.211", "H -0.006 3.042 -0.338", "H -0.811 -2.856 2.176", "H -2.651 -2.267 -1.650", "H -0.282 1.654 1.737", "H 3.794 3.189 -0.737", "H -2.961 -0.064 2.622", "H -1.691 0.283 1.647", "H 2.679 0.431 1.417", "H 1.608 -2.166 0.178", "H -1.995 -0.806 -1.315", "H 3.083 2.131 0.196"]}, "run_times": ["search by a learned potential (OrbMol-v2) plus a model of solvation (29 atoms): 651 s on 32 vCPUs (AMD EPYC).", "convergence of saddles, with the descents to their ends, by B3LYP-D4 in C-PCM water, in PySCF, 4 runs (29 atoms): 454 to 1,537 s each on 16 vCPUs (AMD EPYC, Intel Xeon).", "relaxation of the lowest candidates by B3LYP-D4 in C-PCM water, in PySCF, 6 runs (29 atoms): 154 to 737 s each on 16 vCPUs (AMD EPYC).", "search by a learned potential (OrbMol-v2) plus a model of solvation, 7 runs (11 to 29 atoms): 100 to 1,574 s each on 16 vCPUs (AMD EPYC, Intel Xeon).", "vibrations by B3LYP-D4 in C-PCM water, in PySCF, 5 runs (29 atoms): 762 to 1,133 s each on 32 vCPUs (AMD EPYC, Intel Xeon).", "def2-TZVPD single points in PySCF, in four functionals in SMD water, and in ωB97M-V also in C-PCM and a vacuum, 10 runs (29 atoms): 608 to 1,116 s each on 8 vCPUs (AMD EPYC, Intel Xeon).", "relaxation of the lowest candidates by B3LYP-D4 in C-PCM water, in PySCF (18 atoms): 431 s on 8 vCPUs (AMD EPYC).", "vibrations by B3LYP-D4 in C-PCM water, in PySCF (18 atoms): 409 s on 16 vCPUs (AMD EPYC).", "relaxation of the lowest candidates by B3LYP-D4 in C-PCM water, in PySCF, 8 runs (2 to 11 atoms): 12 to 272 s each on 4 vCPUs (AMD EPYC, Intel Xeon).", "vibrations by B3LYP-D4 in C-PCM water, in PySCF, 5 runs (2 to 11 atoms): 7 to 196 s each on 4 vCPUs (AMD EPYC, Intel Xeon).", "def2-TZVPD single points in PySCF, in four functionals in SMD water, and in ωB97M-V also in C-PCM and a vacuum, 6 runs (2 to 18 atoms): 11 to 536 s each on 4 vCPUs (AMD EPYC, Intel Xeon).", "search by a learned potential (OrbMol-v2) plus a model of solvation, 3 runs (2 to 10 atoms): 11 to 288 s each on 4 vCPUs (AMD EPYC)."]}